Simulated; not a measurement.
{"formula": "Sr3In2P4", "space_group": "Pnnm", "property": "point defect", "of": {"defect": "Sr vacancy", "site": ["Sr", "4g", 0.2883, 0.1985, 0]}, "method": {"name": "HSE06 supercell at one k-point, with the atoms held where r²SCAN+rVV10 left them after a search in PBEsol, and corrected for its size", "program": "VASP 6.6.1, with our DFT code for the band gap and the permittivities, and pydefect 0.10.1 for the correction", "known_error": "This sort of defect wasn't checked systematically, but donors' levels deeper than 0.1 eV were 0.3 eV from measured ones on average, and anion vacancies' 0.5 eV; it binds localised holes less deeply than our study in r²SCAN, by up to 2 eV in the widest gaps."}, "notes": ["Charges from +2 to −2 were calculated, in a supercell of 72 atoms whose images lie 11.0 Å apart. There, at one mean-value k-point, away from Γ, VASP relaxed 24 defect structures with PBEsol, and then, with r²SCAN+rVV10, the best at each charge that the defect held. A relaxation stops, often at its first step in the second functional, once it is predicted to gain under 4 meV more in the first or 8 meV in the second, and that gain is counted. One that runs out of steps may have up to 50 meV left. The size correction (after Kumagai and Oba) uses a static permittivity of 14.8 to 17.5 by axis. Of two sites it is on the one that is lowest at a charge of −2, by 0.33 eV in PBEsol. Its other charges were started only there, and on another site its levels may differ.", "At a charge of 0 or above, the vacancy's holes can bond the anions around it in many ways. So further starting structures brought those anions together, or moved one towards the empty site. The most promising new structures, if any, were also relaxed in r²SCAN+rVV10, and count where it finds them clearly lower. A still lower one isn't ruled out.", "Only the nearest neighbours are listed, so longer bonds may be left out."], "caution": "Some of these results are doubtful; see the notes after them.", "values": {"host_band_gap_eV": 1.33, "stable_charges": null, "transition_levels": [{"charges": "0/-2", "above_valence_band_eV": null, "below_conduction_band_eV": null}]}, "structure": {"cell": {"a": 6.849, "b": 16.289, "c": 4.297}, "sites": [["Sr", "2a", 0, 0, 0], ["Sr", "4g", 0.2883, 0.1985, 0], ["In", "4g", 0.1341, 0.4146, 0], ["P", "4g", 0.2388, 0.5676, 0], ["P", "4g", 0.2453, 0.8339, 0]], "relaxed_in": "r²SCAN+rVV10", "starting_structure": "a calculated one from the Materials Project"}, "ground_state": {"method": "r²SCAN+rVV10", "program": "our DFT code", "energy_above_hull_meV_per_atom": 0, "magnetic_order": "none"}, "notes_on_the_results": {"notes": ["VASP then ran HSE06 on three of the defect's structures and on the perfect cell, with the atoms held. Those are the states that were stable in r²SCAN or might become so, and the hybrid hasn't tested any other charge. The valence-band top is the perfect cell's highest level, moved by r²SCAN's step from its k-point to the true top, and the gap of 1.3 eV is HSE06's by our DFT code.", "A carrier that is widely spread in r²SCAN isn't shown to be localised in the hybrid. In so small a cell its exchange with itself and the size correction then make its level too deep, so that isn't settled. In our tests such acceptors came out 0.15 to 0.35 eV deeper than measured.", "As the Fermi level rises through the gap, the defect's charge seems to go from 0 to −2. (0/−2) isn't settled, and came out 0.13 eV above the valence-band top and 1.20 eV below the conduction-band bottom. It takes more than one electron at once, but there the charge −1 lies 0.04 eV higher by a hydrogen-like estimate, so near that a negative U isn't shown. No positive state was found to be stable in the gap.", "Counting from the valence-band top, the study from r²SCAN+rVV10's energies, in the same gap, has (0/−1) not settled; (−1/−2) at 0.21 eV. That study's energy at a charge of −1 isn't plain r²SCAN's, whose self-interaction tends to spread a carrier. The trapped hole's energy is taken from its orbital, as calculated in the same structure without that carrier.", "At a charge of −2, its 6 nearest P (at first 3.03 to 3.69 Å away) move by up to 0.2 Å outwards, and its 3 nearest In (at first 3.69 Å away) move about 0.1 Å inwards. At a charge of 0, one P atom nearby moves 1.1 Å towards the site, and then has 1 P at 2.29 Å and 2 In at 2.61 to 2.73 Å, while one other P atom moves 1.1 Å towards the site.", "The study in r²SCAN has these doubts, which the hybrid hasn't tested. With the Fermi level at the valence-band top, In on Sr's site and a distant vacancy of In together cost 1.1 eV less, so there this vacancy may turn into such a pair.", "The remaining notes are on the crystal's structure and ground state.", "Learned potentials relaxed some other structures of this formula and put them higher, and DFT didn't calculate them, so one may still be lower.", "At its size, the gap in r²SCAN+rVV10 is typically 20 to 40% too narrow, by our tests, and can be under half the real one."]}, "run_times": {"this_property": ["Our DFT code, r²SCAN single point, 2 runs (18 atoms): 14 s (24 k-points) and 25 s (84 k-points) on 4 vCPUs (AMD EPYC).", "Our DFT code, r²SCAN single point with band energies (18 atoms, 24 k-points, bands at 44 k-points): 10 s on 16 vCPUs (AMD EPYC).", "Our DFT code, r²SCAN single point with band energies (18 atoms, 24 k-points, bands at 4 k-points): 10 s on 4 vCPUs (AMD EPYC).", "Our DFT code, HSE06 single point (18 atoms, 30 k-points): 86 s on 32 vCPUs (AMD EPYC).", "Our DFT code, r²SCAN single point with band energies (18 atoms, 64 k-points, bands at 4 k-points): 21 s on 4 vCPUs (AMD EPYC).", "Our DFT code, r²SCAN DFPT Γ-point phonons, permittivity and Born charges with their ground state (18 atoms, 48 k-points, 234-point k-mesh for the density and further k-points of its own for the field's response): 3.0 min on 16 vCPUs (AMD EPYC).", "pydefect, finite-size charge corrections, 25 runs: 2 to 5 s each on 4 vCPUs, summing to 62 s.", "Its runs, timed or not, include those on the perfect crystal, and the semilocal search for the defect's structures."]}}